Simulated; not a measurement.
{"formula": "VNi4Ru", "space_group": "Cmcm", "property": "electric field gradients and quadrupole couplings", "method": {"name": "r²SCAN", "program": "our DFT code", "known_error": "In our tests on 74 crystals, 83 quadrupole couplings of various elements lay typically 10% from the measured ones, and within 25% four times in five, though small ones can be far off."}, "notes": ["The gradients are for atoms at rest. Vzz is the tensor's principal value of largest size. A coupling is the size of eQVzz/h, for the isotope's tabulated quadrupole moment Q (Stone, IAEA, INDC(NDS)-0833, 2021). A site's number counts its element's sites in the structure's order."], "caution": "Some of these results are doubtful; see the notes after them.", "structure": {"cell": {"a": 4.856, "b": 13.905, "c": 4.008}, "sites": [["V", "4c", 0, 0.1238, 0.25], ["Ni", "8g", 0.2485, 0.4586, 0.25], ["Ni", "8g", 0.2501, 0.7921, 0.25], ["Ru", "4c", 0, 0.6259, 0.25]], "relaxed_in": "r²SCAN", "starting_structure": "a calculated one from the Alexandria database"}, "values": {"sites": {"V": {"Vzz_1e21_V_per_m2": -0.62, "asymmetry": 0.3, "Vzz_axis": "along a (towards a neighbouring Ru)", "isotope": "51V", "quadrupole_coupling_size_MHz": 0.78, "highest_NQR_line_MHz": 0.166}, "Ni1": {"Vzz_1e21_V_per_m2": 0.93, "asymmetry": 0.28, "isotope": "61Ni", "quadrupole_coupling_size_MHz": 3.64, "highest_NQR_line_MHz": 1.84}, "Ni2": {"Vzz_1e21_V_per_m2": 1.28, "asymmetry": 0.08, "isotope": "61Ni", "quadrupole_coupling_size_MHz": 5.02, "highest_NQR_line_MHz": 2.51}, "Ru": {"Vzz_1e21_V_per_m2": 3.82, "asymmetry": 0.19, "isotope": "101Ru", "quadrupole_coupling_size_MHz": 42.5, "highest_NQR_line_MHz": 12.7}}}, "ground_state": {"method": "r²SCAN", "program": "our DFT code", "energy_above_hull_meV_per_atom": 63, "magnetic_order": "none"}, "notes_on_the_results": {"notes": ["By Löwdin's projections, V's d orbitals hold 3.94 electrons, and dxy + dx²−y² − (dxz + dyz)/2 − dz² is −0.02, with z along the axis of Vzz. These counts move charge from anions to cations, so they compare only between sites with like neighbours, and to about 0.03 electron. A positive imbalance makes Vzz more positive, but uneven p orbitals, which aren't counted, often outweigh it.", "The gradient at Ni1 and Ni2 is less sure than the known error says. In our repeats of gradients over 0.3 × 10²¹ V/m² that passed our other checks, our DFT code's and VASP's sizes differed by over a quarter at 17 of 48 sites of Ni and 12 of 44 of Ir, against 4% of all others.", "At Ni1, Ni2 and Ru, a coarser mesh of k-points may change the gradient by up to a quarter, or by 0.04 × 10²¹ V/m² where it is small."]}, "run_times": {"this_property": ["Our DFT code, r²SCAN single point with electric field gradients (12 atoms, 1,500 k-points): 30 s on 16 vCPUs (AMD EPYC).", "Our DFT code, r²SCAN single point with electric field gradients (12 atoms, 660 k-points): 48 s on 4 vCPUs (AMD EPYC).", "Our DFT code, r²SCAN single point (12 atoms, 660 k-points): 69 s on 4 vCPUs (AMD EPYC).", "Together these used 16 vCPU-minutes."]}}